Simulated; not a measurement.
{"formula": "In3UPu2Te6", "space_group": "C2/m", "property": "altermagnetism and spin splitting", "method": {"name": "r²SCAN+rVV10", "program": "dft", "known_error": "Its classing of a given order agreed with a second analysis for all 137 antiferromagnets in our tests, so it is as sure as the calculated order and structure."}, "notes": ["These values belong to the calculated collinear order, which may well not be the real one, and another order would have others.", "The values leave out spin–orbit coupling.", "The remaining notes are on the crystal's structure and ground state.", "A partly filled 5f shell has several states in r²SCAN, and a calculation can end in one that is up to 0.1 eV per atom above the lowest, with another gap and another ranking of the magnetic orders.", "The moments on uranium and plutonium are the spins alone, without the orbital moment, which opposes the spin and is usually as large or larger. The real moments on uranium and plutonium, and their order, may be quite different, or they may vanish. With five 5f electrons plutonium's real moment is about 1 μB at most, and with six it is zero, so a larger spin here doesn't mean a larger real moment.", "Spin–orbit coupling, which is left out, splits the 5f bands of uranium and plutonium, and may change the band gap markedly.", "r²SCAN+rVV10 can choose the wrong magnetic order, or give one to a crystal that really has none."], "caution": "The crystal's structure or ground state is in some doubt; see the notes after the results.", "structure": {"cell": {"a": 7.74, "b": 13.435, "c": 8.419, "beta": 107.89}, "sites": [["In", "2a", 0, 0, 0], ["In", "4g", 0, 0.3335, 0], ["U", "2d", 0, 0.5, 0.5], ["Pu", "4h", 0, 0.1665, 0.5], ["Te", "4i", 0.2426, 0, 0.7254], ["Te", "8j", 0.2419, 0.3337, 0.7262]], "relaxed_in": "r²SCAN+rVV10", "starting_structure": "a calculated one from the Alexandria database"}, "values": {"is_altermagnet": false, "largest_spin_moment_within_a_sphere_μB": 5.06}, "ground_state": {"method": "r²SCAN+rVV10", "program": "dft", "energy_above_hull_meV_per_atom": 64, "magnetic_order": "antiferromagnetic"}, "notes_on_the_results": {"notes": ["In the calculated order, spins are opposed in 2/3 of the Pu–Pu pairs at 4.47 Å and in 1/3 of the Pu–U pairs at 4.47 Å. The real crystal's pattern can be another.", "It isn't an altermagnet, since a translation takes one spin's atoms to the other's, which makes the two spins' bands the same at every k-point. None of the orders that were searched is one.", "The remaining notes are on the crystal's structure and ground state.", "In its magnetic order, a distortion shifts atoms by up to 0.01 Å, which is averaged out in the structure that is given.", "In r²SCAN+rVV10, a gap as narrow as this crystal's is often half the real one, or less."]}}